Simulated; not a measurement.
{"formula": "BiCrGeO6", "space_group": "P4_2nm", "property": "relaxed structure and formation energy", "method": {"name": "r²SCAN+U (U = 1 eV on Cr)", "program": "dft", "known_error": "On oxides and halides with a U in our tests, it missed measured formation enthalpies by 0.03 eV per atom and volumes by 1% on average. Its competing phases and elements may have used any of our builds. Put on one zero, their energies agreed within 0.13 meV per atom in nine of ten, but about one magnetic run in fifty ended in another state."}, "notes": ["A learned potential took the relaxation's first steps, and DFT finished it. No distortion of lower symmetry was looked for, except any that an order of spins or orbitals brings, so the crystal may be unstable against one.", "The values with spin–orbit coupling rest on a further run, with no atom moved and the spins started along c. All the others leave it out. In our tests on four compounds of Pb, formation energies lay 0.12 eV per atom below measured enthalpies on average without the coupling, and 0.03 below with it.", "The hull is built from a list of measured and predicted phases of these elements, in the same method. Most of those were relaxed by a learned potential and then loosely by DFT, which in a few left the potential's cell as it was.", "The energies of the metals with a U, and of O₂, F₂ and Cl₂, each have a shift that is fitted to measured formation enthalpies.", "A label such as O1 counts that element's sites, in the structure's order.", "Our list of phases has no other structure of this formula, so none was compared.", "In our tests on oxides, the gap in r²SCAN with a U missed measured ones by 0.5 eV on average, and was about as often too wide as too narrow.", "r²SCAN+U can choose the wrong magnetic order, or give one to a crystal that really has none."], "structure": {"cell": {"a": 4.622, "c": 9.208}, "sites": [["Bi", "2a", 0, 0, 0], ["Cr", "2a", 0, 0, 0.3327], ["Ge", "2a", 0, 0, 0.6667], ["O", "4c", 0.1795, 0.1795, 0.5056], ["O", "4c", 0.1956, 0.1956, 0.8194], ["O", "4c", 0.206, 0.206, 0.1741]], "relaxed_in": "r²SCAN+U (U = 1 eV on Cr)", "before_relaxation": {"source": "a calculated one from the Alexandria database", "space_group": "P4_2nm", "cell": {"a": 4.704, "c": 9.366}, "sites": [["Bi", "2a", 0, 0, 0], ["Cr", "2a", 0, 0, 0.3325], ["Ge", "2a", 0, 0, 0.6666], ["O", "4c", 0.1781, 0.1781, 0.5057], ["O", "4c", 0.1951, 0.1951, 0.8187], ["O", "4c", 0.206, 0.206, 0.1745]]}}, "values": {"formation_energy_eV_per_atom": -1.674, "energy_above_hull_meV_per_atom": 97, "band_gap_eV": 0.63, "gap_is_direct": false, "least_direct_gap_eV": 0.81, "density_g_per_cm3": 7.25, "volume_Å3_per_atom": 10.93, "magnetic_order": "antiferromagnetic", "kind_of_order_is_decided_in_this_method": true, "net_moment_μB_per_formula_unit": 0.0, "formation_energy_with_spin_orbit_eV_per_atom": -1.621, "band_gap_with_spin_orbit_eV": 0.66, "dimensions_of_bonding": 3, "is_polar": true, "nearest_neighbours_Å": {"Ge–O": 1.89, "Cr–O": 1.98, "Bi–O": 2.09}, "neighbours": {"Bi": "6 O (2 at 2.09 and 4 at 2.10 Å) [BiO₆ octahedron, angles 75 to 102°]", "Cr": "6 O (2 at 1.98 and 4 at 1.99 Å) [CrO₆ octahedron, angles 73 to 101°]", "Ge": "6 O (2 at 1.89, 2 at 1.90 and 2 at 1.92 Å) [GeO₆ octahedron, angles 77 to 99°]", "O1": "1 Ge at 1.89 Å, 1 Cr at 1.98 Å and 1 Bi at 2.10 Å", "O2": "1 Ge at 1.90 Å, 1 Cr at 1.99 Å and 1 Bi at 2.10 Å", "O3": "1 Ge at 1.92 Å, 1 Cr at 1.99 Å and 1 Bi at 2.09 Å"}, "shortest_distances_of_other_pairs_Å": {"Bi–Cr": 3.06, "Bi–Ge": 3.07, "Cr–Ge": 3.08}, "lowest_mixture_of_other_formulas": [{"formula": "Bi6Cr2O15", "space_group": "Ccc2", "share_of_atoms": 0.383, "formation_energy_eV_per_atom": -1.566, "structure_is_from": "the Materials Project"}, {"formula": "GeO2", "space_group": "P4_2/mnm", "share_of_atoms": 0.333, "formation_energy_eV_per_atom": -1.917, "structure_is_from": "the Materials Project"}, {"formula": "CrO2", "space_group": "P4_2/mnm", "share_of_atoms": 0.167, "formation_energy_eV_per_atom": -2.077, "structure_is_from": "the Materials Project"}, {"formula": "Bi2Cr4O15", "space_group": "P-1", "share_of_atoms": 0.117, "formation_energy_eV_per_atom": -1.592}], "energy_above_that_mixture_meV_per_atom": 97}, "notes_on_the_results": {"notes": ["Through its 6 O, Bi shares edges with 1 Cr and 1 Ge, and corners with 4 Cr and 4 Ge. Through its 6 O, Cr shares edges with 1 Bi and 1 Ge, and corners with 4 Bi and 4 Ge. Through its 6 O, Ge shares edges with 1 Bi and 1 Cr, and corners with 4 Bi and 4 Cr.", "The formation energy is relative to rhombohedral Bi, Cr's fitted energy, diamond Ge and O₂'s fitted energy.", "Occupations of the d shells' natural orbitals, out of 1 for each spin, with U = 1 eV on Cr: Cr, majority 0.98, 0.97, 0.96, 0.30, 0.29 and minority 0.24, 0.23, 0.10 × 2, 0.05.", "The band gap is indirect, from A to Γ. The least direct gap lies at Γ.", "Spin–orbit coupling changes the gap by at most a third, and on average narrows the direct gaps by under a third of the least one, so the bands are taken not to be inverted by it."]}, "run_times": {"relaxation_and_ground_state": ["The learned potential PET-OMat, first guess at the structure, which DFT may not use (18 atoms): 8 s on 4 vCPUs (Intel Xeon).", "r²SCAN+U single point, 2 runs (18 atoms, 75 k-points, spin-polarised): 23 to 25 s each on 4 vCPUs (AMD EPYC).", "r²SCAN+U search for the lowest filling of the orbitals (18 atoms, 18 k-points, spin-polarised, light settings): 31 s on 4 vCPUs (AMD EPYC).", "r²SCAN+U relaxation (18 atoms, 100 k-points, spin-polarised, 6 steps): 20 s on 16 vCPUs (AMD EPYC).", "r²SCAN+U single point, 7 runs (spin-polarised): from 15 s (36 atoms, 75 k-points, light settings) to 26 s (36 atoms, 64 k-points, light settings) on 16 vCPUs (AMD EPYC), summing to 2.2 min.", "r²SCAN+U single point, 6 runs (18 atoms): from 12 s (100 k-points, light settings) to 39 s (192 k-points, spin-polarised) on 4 vCPUs (AMD EPYC), summing to 2.5 min.", "r²SCAN+U single point with band energies, 2 runs (18 atoms, 192 k-points, spin-polarised): 16 s (bands at 8 k-points) and 38 s (bands at 104 k-points) on 16 vCPUs (AMD EPYC).", "r²SCAN+U single point with band energies (18 atoms, 64 k-points, bands at 13 k-points, spin-polarised): 30 s on 4 vCPUs (AMD EPYC).", "r²SCAN+U+SOC single point with band energies, 2 runs (18 atoms, 64 k-points): 19 s (bands at 13 k-points) and 27 s (with a search for the band edges over many further k-points) on 16 vCPUs (AMD EPYC).", "Together these used 85 vCPU-minutes."]}}